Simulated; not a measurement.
{"formula": "C10H10ClCrNO3", "space_group": "P-1", "property": "effective masses", "method": {"name": "r²SCAN+rVV10 without spin–orbit coupling or phonons, as the bare bands' conductivity masses, averaged over each edge's carriers at 300 K", "program": "The DFT code and BoltzTraP2 26.3.1"}, "notes": ["A carrier's mass is the harmonic mean over directions.", "The distance to the next band is the least at one k-point, among the states within 0.1 eV of the edge.", "A density-of-states mass gives the effective density of states at 300 K, and can lie under the conductivity mass where a band isn't parabolic.", "Values are capped at 50 mₑ. A heavier mass is only rough, and the interpolation's noise can make it far too light.", "Coordinates of k are in the reciprocal axes of the conventional cell.", "The remaining notes are on the crystal's structure and ground state.", "In a crystal of molecules, the gap in r²SCAN+rVV10 was typically 35 to 45% narrower than by G₀W₀ in our tests."], "values": {"electron_mass_mₑ": 49, "electron_masses_by_direction_mₑ": {"at 2° from b": 26, "at 6° from the normal to the bc plane": "over 50", "at 6° from the normal to the ab plane": "over 50"}, "electron_density_of_states_mass_mₑ": 19, "effective_density_of_conduction_states_at_300_K_per_cm3": 2.1e+21, "conduction_bottom_at": "Γ", "distance_to_the_next_conduction_band_eV": 0.0, "hole_mass_mₑ": 18, "hole_masses_by_direction_mₑ": {"at 7° from [011]": 8.1, "at 6° from a": 30, "at 22° from b": "over 50"}, "hole_density_of_states_mass_mₑ": 12, "effective_density_of_valence_states_at_300_K_per_cm3": 1.1e+21, "valence_top_at": "zone-boundary point k = (0, 0.5, 0)", "distance_to_the_next_valence_band_eV": 0.03}, "structure": {"cell": {"a": 6.54, "b": 7.843, "c": 11.403, "alpha": 106.2, "beta": 100.4, "gamma": 93.04}, "sites": [["N", "2i", 0.2055, 0.1421, 0.1578], ["H", "2i", 0.0553, 0.7035, 0.0625], ["H", "2i", 0.0867, 0.1679, 0.541], ["H", "2i", 0.1522, 0.634, 0.369], ["H", "2i", 0.2546, 0.1317, 0.9836], ["H", "2i", 0.271, 0.609, 0.9004], ["H", "2i", 0.2921, 0.076, 0.3774], ["H", "2i", 0.3295, 0.594, 0.6876], ["H", "2i", 0.3335, 0.0702, 0.1683], ["H", "2i", 0.3738, 0.7675, 0.4692], ["H", "2i", 0.3344, 0.5391, 0.4611], ["Cr", "2i", 0.393, 0.1805, 0.7689], ["C", "2i", 0.018, 0.7314, 0.9739], ["C", "2i", 0.0408, 0.1989, 0.4537], ["C", "2i", 0.0822, 0.7177, 0.7691], ["C", "2i", 0.0956, 0.1892, 0.2508], ["C", "2i", 0.1357, 0.6798, 0.8839], ["C", "2i", 0.1366, 0.7075, 0.5624], ["C", "2i", 0.1547, 0.1779, 0.0497], ["C", "2i", 0.1564, 0.1475, 0.3631], ["C", "2i", 0.1954, 0.6671, 0.6728], ["C", "2i", 0.2555, 0.6579, 0.4598], ["O", "2i", 0.1602, 0.2257, 0.7758], ["O", "2i", 0.4122, 0.0832, 0.6297], ["O", "2i", 0.4732, 0.0622, 0.8605], ["Cl", "2i", 0.4039, 0.5692, 0.1668]], "relaxed_in": "r²SCAN+rVV10", "starting_structure": "a measured one from the Crystallography Open Database"}, "ground_state": {"method": "r²SCAN+rVV10", "program": "dft", "energy_above_hull_meV_per_atom": 261, "magnetic_order": "none"}, "notes_on_the_results": {"notes": ["Electrons, whose edge lies at Γ: 26.2 mₑ at 2° from b, 55 at 6° from the normal to the bc plane and 180 at 6° from the normal to the ab plane, with a harmonic mean of 48.5. Their density-of-states mass, with all bands and valleys, is 18.9 mₑ. At the edge's own wavevector, the next band lies 0.02 eV higher. Among the states within 0.1 eV of the edge, that vertical distance falls to zero.", "Holes, whose edge lies at the zone-boundary point k = (0, 0.5, 0): 8.13 mₑ at 7° from [011], 29.6 at 6° from a and 180 at 22° from b, with a harmonic mean of 18.5. Their density-of-states mass, with all bands and valleys, is 12.3 mₑ. At the edge's own wavevector, the next band lies 0.23 eV lower. Among the states within 0.1 eV of the edge, that vertical distance falls to about 0.03 eV.", "The remaining notes are on the crystal's structure and ground state.", "Its volume ends 7% smaller than in the measured structure from which it began. The calculation leaves out thermal and zero-point expansion."], "on_the_method": {"known_error": "We have no test on crystals of molecules or on bands as narrow as its electrons' and holes', whose masses depend strongly on the functional, and whose real carriers often hop as small polarons."}}, "run_times": {"this_property": ["r²SCAN+rVV10 single point with band energies, 6 runs (52 atoms, 24 k-points): from 6 s (bands at 1 k-point) to 65 s (bands at 320 k-points) on 16 vCPUs, summing to 3.8 min.", "BoltzTraP2, band interpolation and Boltzmann transport (52 atoms, 7 bands, 432 irreducible k-points): 6 s on 4 vCPUs (AMD EPYC).", "Together these used 61 vCPU-minutes."]}}